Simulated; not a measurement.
{"series": "The residual resistivity of W (bcc) with Zr on sites of W", "what_changes": "their number", "about": "These values are gathered from the members' own records, and the series may have further members that aren't given here. A pair of members is compared in the methods that have both. The methods disagree on it if two put it in opposite orders, each by more than any stated margin, and it's otherwise too close to tell if one is within that margin. Signs are counted likewise. A percentage is null where the mean size is within the margin. Agreement between methods doesn't show that they're right.", "quantities": [{"quantity": "the residual resistivity, in µΩ·cm", "methods_and_checks": ["The Kubo–Greenwood formula on plane-wave DFT in VASP, with our own extrapolation from an added scattering rate η to none, in three random supercells of about 200 sites, with their atoms at rest after relaxations by a learned potential and then PBEsol. The cells' scatter leaves a value unsure by several per cent or more, in all the methods alike, so close members' order is unsure. We didn't calculate whether a crystal would hold so much disorder. We compared about 680 of our results with about 3 defects for each 100 sites, in PBEsol, with the dilute limit by another method and program, which they needn't match exactly. In hosts with ample carriers, about 530 defects with no spin gave a median of 0.99 times that limit, with four fifths between 0.78 and 1.22 times, and all between 0.3 and 2.5. Another 70 weak scatterers, whose limit is under 5 µΩ·cm, gave 0.8 to 2.3 times, and 34 that were run with spin 0.2 to 1.9. In semimetals and other hosts with few carriers, 46 gave 0.1 to 3.3 times. That leaves out the cases that we call unresolved and ten whose guests lay in another place, and no larger amount was compared. The functionals share these errors, so their spread is no bound on them. This method narrowly passed its lab check on crystals. r²SCAN (or PBEsol, for three with moments) was off by a factor of 1.32 on average, where our limit for passing is 1.35, against the measured residual resistivities of 21 crystals with 2 to 26% of vacancies or solutes. It gave 0.6 to 1.3 times the measured value, but 3.5 times for one nitride whose perfect crystal is unstable. It put in the right order all ten pairs that differ only in amount, and whose measured values differ by over 20%. None had interstitials or exchanged atoms, and none was of NiAl, TiN, Ru, Mo, Rh or Ir."], "members": [{"member": "3.0 for each 100 of all its sites", "note": "In r²SCAN, PBEsol and LDA a higher range of η moves the value by over 20%. Spin–orbit coupling, which these values lack, raised the resistivity of a lone defect of their sort by 40% in our other runs.", "r²SCAN": 3.9, "PBEsol": 3.7, "LDA": 3.6}, {"member": "6.0 for each 100 of all its sites", "note": "In PBEsol and LDA a higher range of η moves the value by over 20%. Spin–orbit coupling, which these values lack, raised the resistivity of a lone defect of their sort by 40% in our other runs.", "r²SCAN": 9.9, "PBEsol": 8.5, "LDA": 8.0}, {"member": "12.0 for each 100 of all its sites", "note": "Spin–orbit coupling, which these values lack, raised the resistivity of a lone defect of their sort by 40% in our other runs.", "r²SCAN": 18.7, "PBEsol": 16.3, "LDA": 14.9}], "agreement": {"margin": 2.0, "all methods": {"on_each_member's_sign": {"agree": 3, "disagree": 0}, "on_each_pair's_order": {"agree": 3, "disagree": 0}}, "PBEsol against r²SCAN": {"on_each_member's_sign": {"agree": 3, "disagree": 0}, "on_each_pair's_order": {"agree": 3, "disagree": 0}, "mean_difference": -1.33, "mean_absolute_difference_as_percent_of_the_mean_size": 12.3, "mean_absolute_difference_in_changes_between_members_as_percent_of_their_mean_size": 14.9}, "LDA against r²SCAN": {"on_each_member's_sign": {"agree": 3, "disagree": 0}, "on_each_pair's_order": {"agree": 3, "disagree": 0}, "mean_difference": -2.0, "mean_absolute_difference_as_percent_of_the_mean_size": 18.5, "mean_absolute_difference_in_changes_between_members_as_percent_of_their_mean_size": 23.6}}}]}